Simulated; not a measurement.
{"material": "amorphous SiO₂/largely crystalline HfO₂ with an oxide layer of 50% Ba and 50% In, at 3.6×10¹⁴ cations/cm²", "family": "thinner and thicker dipole layers between amorphous silica and largely crystalline hafnia", "design": {"dopant": "Ba", "codopant": "In", "share": 50, "cations": 4}, "added_cations_1e14_per_cm2": {"Ba": 1.81, "In": 1.81}, "method": "Learned potentials made this structure. NEP89 quenched the two films, and PET-MAD relaxed them, and then, with every mass set to 25 u, melted the middle of the stack at 5000 K, held it at 3200 K for 4.5 ps, cooled it to 1400 K in 9 ps and then to 100 K, and relaxed it. r²SCAN at 500 eV (PAW, Γ point, dipole correction) then relaxed it for up to 12 steps, towards 0.12 eV/Å. Atoms tagged 0 stayed where the potentials put them, and those tagged 2 moved as one body. The undoped stacks' and crystalline oxides' values were calculated beforehand in the DFT code, with the same PAW files. A threshold shift is the vacuum step of a blank, which is the same stack with a layer of HfO₂, less this stack's. The blank's layer has as many cations as this one. What HSE06 adds to the blank is taken from a blank with eight. No cell was tested for whether bonds still join the silica to the hafnia.", "check_against_measurements": "At this dose the method failed its check. With La, Al and Y, mean shifts from the blank were 0.165 V off, where predicting no shift gives 0.166, though the three came out in the measured order. From the stack with no layer, which wasn't the check's zero, they were 0.05 V off. The measured values were interpolated or scaled from other doses, and the other elements and quantities are unchecked at this one. No measured shift was compared for Ba. No measured shift was compared for In.", "limits": "There is no silicon channel, gate metal or fixed charge, and the layer was put at the interface by hand. The potentials have no explicit long-range electrostatics. PET-MAD's energies favour large dipoles more than r²SCAN's do, so it probably exaggerates differences between layers. The slab's free faces can set its gap. The melt's height is fixed by an assumed volume for each oxide, which the added thickness mostly repeats.", "note": "This is one small glass. Its step scatters from glass to glass by 0.6 to 1.2 V, depending on the layer, so only the mean of many is a prediction. A state's shares are as the DFT code divides it among the atoms, and another division would give other shares.", "zero_of_the_shifts": "The blank only adds HfO₂ to HfO₂, which should shift nothing, yet its vacuum step lies 0.21 ± 0.05 V from that of the stack with no layer, for an unknown cause. So the zero of these shifts is unsure by about that much, and those from the blank were mostly more negative than the measured ones.", "threshold_shift_of_all_cells_V": {"mean": -0.468, "standard_error": 0.082, "cells": 128, "mean_from_the_stack_with_no_layer": -0.255}, "r2SCAN": {"vacuum_step_hafnia_less_silica_eV": 0.308, "slab_gap_eV": 2.785, "highest_filled_state_shares": {"Si": 0.0, "O": 0.93, "Hf": 0.06, "Ba": 0.01, "In": 0.0}, "lowest_empty_state_shares": {"Si": 0.05, "O": 0.58, "Hf": 0.03, "Ba": 0.02, "In": 0.32}, "threshold_shift_V": -1.964, "largest_force_left_eV_per_angstrom": 0.101, "dopants": {"Ba": {"effective_coordination_number": 4.04, "oxygen_bond_angstrom": 2.667, "share_of_its_oxygens_on_Si": 0.11, "share_of_its_oxygens_on_Hf": 0.89}, "In": {"effective_coordination_number": 4.41, "oxygen_bond_angstrom": 2.114, "share_of_its_oxygens_on_Si": 0.14, "share_of_its_oxygens_on_Hf": 0.86}}, "Si_O_Si_bridges": 47, "oxygens_on_one_Si": 2, "O_O_bonds": 0}, "structure_from_the_learned_potentials": {"cell_angstrom": [10.5, 10.5, 28.0], "elements": "Si O O Si O O Si O O O O O O O O O O O Si Si O Si O O O O Si Si O O Si O O Si Si O Si O Si Si O O O O Si Si O O O O O O O Si Si O O O Si Si Si O O Si O O O Si O O O Si O O O O Hf O O O O Hf O O O O Hf O O O O O O Hf O Hf O O Hf O O O O Hf Hf Hf Hf Hf O Hf Hf Hf Hf O Hf Hf Hf O Hf O O O O Hf O Hf O O O O O O O O O O Hf O O Hf O Hf O O O Ba O In O In Ba O O", "tags": "001001101000110110010000100110111011001001111000011011011100100101110101111211211112112222121222212212221121211121221122111221112212122211222112111111111", "positions_angstrom": [[9.808, 4.388, 6.092], [6.827, 3.411, 7.886], [3.186, 7.273, 11.806], [0.954, 9.727, 6.54], [6.502, 7.398, 5.544], [4.906, 6.675, 9.958], [2.995, 4.494, 9.235], [2.878, 5.903, 8.448], [8.7, 7.384, 9.88], [0.759, 0.532, 5.554], [5.803, 4.938, 6.096], [9.678, 7.114, 7.548], [5.869, 2.901, 12.331], [4.119, 1.128, 11.689], [9.866, 4.404, 7.707], [3.03, 8.321, 9.36], [9.345, 1.281, 11.904], [4.779, 7.23, 7.381], [6.358, 0.833, 6.528], [8.397, 0.144, 11.217], [8.28, 4.0, 5.698], [10.03, 7.358, 5.984], [0.396, 3.266, 5.599], [7.738, 0.859, 7.426], [6.469, 4.398, 10.271], [0.888, 8.255, 5.858], [6.811, 3.658, 6.29], [10.048, 6.827, 10.639], [2.377, 9.798, 11.423], [4.859, 0.7, 7.244], [0.103, 4.16, 9.1], [0.521, 1.125, 14.293], [7.87, 4.484, 12.64], [3.263, 0.778, 7.678], [5.83, 3.411, 9.128], [3.283, 4.805, 10.826], [3.914, 7.117, 8.724], [10.159, 9.804, 7.562], [5.642, 1.585, 11.366], [6.037, 6.415, 6.739], [4.265, 3.652, 8.705], [10.448, 3.544, 12.562], [5.817, 1.95, 9.812], [1.647, 3.674, 8.985], [4.191, 6.079, 11.303], [0.844, 1.93, 6.404], [7.196, 6.24, 7.898], [6.655, 10.052, 5.547], [10.175, 5.834, 5.418], [1.465, 1.742, 11.247], [0.159, 5.585, 9.828], [2.39, 1.992, 6.967], [0.743, 7.911, 10.744], [2.735, 0.793, 10.871], [7.415, 8.677, 5.941], [8.545, 9.232, 11.959], [9.905, 3.063, 10.076], [3.09, 0.87, 9.299], [9.21, 0.554, 8.073], [8.287, 7.394, 8.316], [10.46, 2.342, 11.429], [6.299, 2.237, 5.683], [8.869, 8.301, 5.296], [2.305, 8.291, 10.836], [10.222, 1.77, 7.604], [9.693, 6.206, 12.084], [6.806, 0.494, 11.605], [6.449, 4.374, 11.889], [7.6, 8.695, 7.583], [8.85, 0.236, 9.643], [2.43, 9.941, 7.208], [9.446, 4.848, 12.925], [3.684, 2.989, 17.571], [8.057, 7.069, 14.346], [0.588, 0.55, 16.84], [6.209, 9.143, 22.692], [7.932, 6.763, 18.603], [9.569, 8.982, 16.03], [2.71, 9.145, 22.694], [0.904, 7.798, 14.301], [9.682, 5.365, 18.998], [0.863, 3.044, 14.811], [9.585, 2.762, 18.687], [4.455, 6.74, 20.69], [2.699, 3.095, 14.405], [5.768, 2.912, 18.911], [4.454, 2.742, 22.266], [9.707, 6.704, 22.651], [0.957, 9.464, 20.881], [2.707, 3.891, 22.704], [5.852, 8.6, 15.072], [6.205, 1.449, 22.637], [8.311, 5.985, 16.759], [2.708, 0.08, 21.161], [0.949, 1.494, 20.681], [6.209, 0.08, 21.164], [4.453, 1.489, 20.68], [5.11, 5.328, 16.495], [9.708, 0.084, 21.167], [9.709, 9.147, 22.699], [6.289, 5.587, 19.069], [4.458, 9.462, 20.875], [7.958, 1.493, 20.685], [4.459, 7.996, 22.271], [10.456, 9.321, 17.817], [4.617, 4.631, 18.314], [0.955, 2.742, 22.271], [0.847, 1.764, 18.447], [6.202, 3.891, 22.694], [1.009, 6.475, 18.525], [7.628, 2.037, 18.628], [9.428, 4.151, 17.141], [7.96, 7.996, 22.271], [9.992, 0.258, 19.115], [6.205, 5.331, 21.17], [2.706, 5.331, 21.176], [9.978, 7.028, 15.262], [6.835, 8.148, 17.579], [0.958, 7.998, 22.276], [9.705, 1.452, 22.641], [7.557, 0.105, 14.795], [8.128, 0.648, 17.185], [2.597, 0.651, 18.966], [9.707, 5.334, 21.177], [7.96, 6.742, 20.689], [6.552, 9.954, 16.681], [0.388, 5.915, 16.72], [4.887, 0.532, 16.626], [7.958, 4.216, 20.884], [7.961, 9.465, 20.878], [9.281, 2.685, 15.52], [2.708, 6.703, 22.647], [6.223, 0.31, 18.9], [2.703, 1.449, 22.632], [0.956, 4.218, 20.889], [6.21, 6.7, 22.641], [9.383, 0.741, 15.466], [9.631, 7.845, 18.795], [4.453, 4.213, 20.879], [7.955, 2.745, 22.271], [9.705, 3.893, 22.703], [4.434, 1.37, 18.49], [2.743, 5.423, 18.953], [0.953, 6.745, 20.693], [9.991, 5.01, 14.43], [4.977, 2.958, 15.193], [7.584, 3.471, 17.27], [6.494, 6.723, 15.844], [5.366, 5.548, 12.33], [7.429, 8.888, 13.646], [2.305, 9.647, 14.848], [1.592, 8.234, 17.78], [0.878, 3.219, 16.883]]}, "structure_after_r2SCAN": {"cell_angstrom": [10.5, 10.5, 28.0], "elements": "Si O O Si O O Si O O O O O O O O O O O Si Si O Si O O O O Si Si O O Si O O Si Si O Si O Si Si O O O O Si Si O O O O O O O Si Si O O O Si Si Si O O Si O O O Si O O O Si O O O O Hf O O O O Hf O O O O Hf O O O O O O Hf O Hf O O Hf O O O O Hf Hf Hf Hf Hf O Hf Hf Hf Hf O Hf Hf Hf O Hf O O O O Hf O Hf O O O O O O O O O O Hf O O Hf O Hf O O O Ba O In O In Ba O O", "tags": "001001101000110110010000100110111011001001111000011011011100100101110101111211211112112222121222212212221121211121221122111221112212122211222112111111111", "positions_angstrom": [[9.808, 4.388, 6.092], [6.827, 3.411, 7.886], [3.167, 7.296, 11.777], [0.954, 9.727, 6.54], [6.502, 7.398, 5.544], [4.894, 6.663, 9.956], [2.994, 4.497, 9.237], [2.878, 5.903, 8.448], [8.695, 7.435, 9.865], [0.759, 0.532, 5.554], [5.803, 4.938, 6.096], [9.678, 7.114, 7.548], [5.909, 2.94, 12.317], [4.116, 1.194, 11.675], [9.866, 4.404, 7.707], [3.055, 8.343, 9.341], [9.311, 1.399, 11.915], [4.779, 7.23, 7.381], [6.358, 0.833, 6.528], [8.423, 0.219, 11.218], [8.28, 4.0, 5.698], [10.03, 7.358, 5.984], [0.396, 3.266, 5.599], [7.738, 0.859, 7.426], [6.471, 4.429, 10.258], [0.888, 8.255, 5.858], [6.811, 3.658, 6.29], [10.061, 6.898, 10.606], [2.39, 9.846, 11.38], [4.859, 0.7, 7.244], [0.103, 4.197, 9.108], [0.585, 1.428, 14.215], [7.869, 4.601, 12.617], [3.263, 0.778, 7.678], [5.834, 3.425, 9.136], [3.269, 4.809, 10.823], [3.914, 7.117, 8.724], [10.159, 9.804, 7.562], [5.652, 1.618, 11.376], [6.037, 6.415, 6.739], [4.265, 3.652, 8.705], [10.439, 3.692, 12.52], [5.832, 1.971, 9.816], [1.641, 3.697, 8.964], [4.164, 6.09, 11.308], [0.844, 1.93, 6.404], [7.196, 6.24, 7.898], [6.655, 10.052, 5.547], [10.175, 5.834, 5.418], [1.453, 1.797, 11.235], [0.154, 5.634, 9.805], [2.39, 1.992, 6.967], [0.755, 7.978, 10.657], [2.729, 0.849, 10.87], [7.415, 8.677, 5.941], [8.622, 9.324, 11.95], [9.907, 3.105, 10.076], [3.085, 0.903, 9.289], [9.21, 0.554, 8.073], [8.287, 7.394, 8.316], [10.463, 2.431, 11.46], [6.299, 2.237, 5.683], [8.869, 8.301, 5.296], [2.315, 8.337, 10.816], [10.222, 1.77, 7.604], [9.692, 6.324, 12.049], [6.809, 0.512, 11.592], [6.453, 4.424, 11.881], [7.6, 8.695, 7.583], [8.872, 0.297, 9.642], [2.43, 9.941, 7.208], [9.438, 4.988, 12.905], [3.651, 3.379, 17.485], [8.009, 7.306, 14.253], [0.533, 0.89, 16.736], [6.168, 9.551, 22.584], [7.91, 7.105, 18.51], [9.532, 9.291, 15.857], [2.67, 9.554, 22.586], [0.916, 8.059, 14.218], [9.648, 5.744, 18.886], [0.906, 3.353, 14.747], [9.546, 3.144, 18.577], [4.414, 7.149, 20.582], [2.71, 3.513, 14.251], [5.758, 3.292, 18.793], [4.412, 3.151, 22.158], [9.666, 7.112, 22.543], [0.916, 9.873, 20.773], [2.666, 4.299, 22.595], [5.797, 8.924, 15.008], [6.164, 1.858, 22.529], [8.282, 6.311, 16.665], [2.666, 0.488, 21.052], [0.908, 1.903, 20.573], [6.168, 0.489, 21.056], [4.412, 1.898, 20.572], [5.039, 5.692, 16.42], [9.667, 0.493, 21.059], [9.668, 9.556, 22.59], [6.254, 5.971, 18.953], [4.417, 9.871, 20.767], [7.916, 1.902, 20.576], [4.418, 8.405, 22.162], [10.298, 9.691, 17.689], [4.561, 5.022, 18.246], [0.914, 3.151, 22.163], [0.804, 2.105, 18.356], [6.161, 4.3, 22.585], [0.948, 6.892, 18.424], [7.609, 2.389, 18.503], [9.405, 4.488, 17.03], [7.919, 8.405, 22.163], [9.933, 0.644, 19.008], [6.164, 5.739, 21.062], [2.665, 5.74, 21.068], [9.957, 7.323, 15.141], [6.858, 8.516, 17.467], [0.917, 8.407, 22.168], [9.664, 1.86, 22.533], [7.528, 0.416, 14.668], [8.135, 0.956, 17.058], [2.565, 1.043, 18.848], [9.666, 5.742, 21.069], [7.92, 7.151, 20.58], [6.514, 10.316, 16.574], [0.358, 6.261, 16.626], [4.851, 0.917, 16.511], [7.917, 4.625, 20.776], [7.92, 9.874, 20.77], [9.291, 2.99, 15.393], [2.666, 7.112, 22.539], [6.201, 0.692, 18.769], [2.662, 1.858, 22.524], [0.915, 4.626, 20.781], [6.169, 7.109, 22.533], [9.372, 1.069, 15.308], [9.6, 8.212, 18.731], [4.412, 4.622, 20.77], [7.914, 3.153, 22.162], [9.664, 4.302, 22.595], [4.41, 1.761, 18.391], [2.687, 5.842, 18.843], [0.912, 7.154, 20.585], [10.02, 5.246, 14.374], [4.951, 3.349, 15.155], [7.562, 3.78, 17.094], [6.46, 7.048, 15.791], [5.339, 5.565, 12.327], [7.39, 9.144, 13.605], [2.294, 9.878, 15.085], [1.48, 8.658, 17.612], [0.876, 3.555, 16.796]]}, "run_times": ["melt and quench of 2 cells with the learned potential PET-MAD, 64 runs (153 atoms): 2,117 to 4,718 s each on 4 vCPUs (AMD EPYC, Intel Xeon).", "r²SCAN relaxation, 128 runs (153 atoms): 93 to 873 s each on 16 vCPUs (AMD EPYC, Intel Xeon).", "HSE06 single point, 4 runs (153 atoms): 339 to 853 s each on 16 vCPUs (AMD EPYC, Intel Xeon)."]}